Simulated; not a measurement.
{"formula": "Na3AgHf2Se6", "space_group": "C2/m", "property": "spin–orbit splittings at the band edges", "method": {"name": "r²SCAN with spin–orbit coupling", "program": "dft", "known_error": "In our tests on 11 semiconductors with no atom heavier than tellurium, r²SCAN's split-off energies were typically 5% under the measured ones (in Carrier and Wei, arXiv:cond-mat/0403409), while its gaps are usually too narrow, and its spin splittings have had only one test against measurement (Sakano et al., arXiv:1205.3005)."}, "notes": ["The bands, and so the gap, were made self-consistent with spin–orbit coupling, with no atom moved.", "The crystal has an inversion, which with time reversal keeps every level twofold, so no band's spins are split.", "Coordinates of k are in the reciprocal axes of the conventional cell.", "The remaining notes are on the crystal's structure and ground state.", "r²SCAN puts Cu's and Ag's filled d levels too high, so such a compound's gap is typically 0.6 to 1.1 eV too narrow, and can close."], "structure": {"cell": {"a": 6.869, "b": 11.91, "c": 7.239, "beta": 108.56}, "sites": [["Na", "2a", 0, 0, 0], ["Na", "4g", 0, 0.3434, 0], ["Ag", "2d", 0, 0.5, 0.5], ["Hf", "4h", 0, 0.1688, 0.5], ["Se", "4i", 0.2169, 0, 0.7207], ["Se", "8j", 0.2453, 0.1792, 0.276]], "relaxed_in": "r²SCAN", "starting_structure": "a calculated one from the Alexandria database"}, "values": {"r²SCAN_gap_without_the_coupling_eV": 1.54, "r²SCAN_gap_with_the_coupling_eV": 1.53, "valence_top_at": "zone-boundary point k = (0, 1, 0)", "conduction_bottom_at": "zone-boundary point k = (0, 1, 0)", "valence_spin_splitting_meV": 0, "valence_spin_splitting_coefficient_α_eV_Å": 0, "conduction_spin_splitting_meV": 0, "conduction_spin_splitting_coefficient_α_eV_Å": 0}, "ground_state": {"method": "r²SCAN", "program": "dft", "energy_above_hull_meV_per_atom": 19, "magnetic_order": "none"}, "notes_on_the_results": {"notes": ["Without the coupling, neither edge is a threefold level that lies clear of the other bands, so no split-off energy is given."]}, "run_times": {"this_property": ["r²SCAN+SOC single point with band energies (12 atoms, 36 k-points, with a search for the band edges over many further k-points): 27 s on 16 vCPUs (Intel Xeon)."]}}